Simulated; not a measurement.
{"formula": "Cd2SnSiAs4", "space_group": "I-4", "property": "point defect", "of": {"defect": "Dy on Cd's site", "site": ["Cd", "2c", 0, 0.5, 0.25]}, "method": {"name": "HSE06 supercell at one k-point, with the atoms held where r²SCAN+rVV10 left them after a search in PBEsol, and corrected for its size, with the 4f electrons of Dy held in the core, as many as Dy³⁺ has", "program": "VASP 6.6.1, with our DFT code for the band gap and the permittivities, and pydefect 0.10.1 for the correction", "known_error": "This sort of defect wasn't checked systematically, but donors' levels deeper than 0.1 eV were 0.3 eV from measured ones on average, and anion vacancies' 0.5 eV; any level at which the 4f shell of Dy gains or loses an electron is missing, and so is any charge that needs one."}, "notes": ["Charges from +1 to −3 were calculated, in a supercell of 48 atoms whose images lie 11.1 Å apart. There, at one mean-value k-point, away from Γ, VASP relaxed 21 defect structures with PBEsol, and then, with r²SCAN+rVV10, the best at each charge that the defect held. A relaxation stops, often at its first step in the second functional, once it is predicted to gain under 4 meV more in the first or 8 meV in the second, and that gain is counted. One that runs out of steps may have up to 50 meV left. The size correction (after Kumagai and Oba) uses a static permittivity of 15.1 to 15.3 by axis. Of two sites it is on the one that is lowest at a charge of +1, by 0.10 eV in PBEsol. Its other charges were started only there, and on another site its levels may differ.", "Only the nearest neighbours are listed, so longer bonds may be left out.", "A shallow level's depth isn't the hybrid's own, since the model takes its mass and permittivity from the study in r²SCAN."], "caution": "Some of these results are doubtful; see the notes after them.", "structure": {"cell": {"a": 6, "c": 11.447}, "sites": [["Cd", "2a", 0, 0, 0], ["Cd", "2c", 0, 0.5, 0.25], ["Sn", "2b", 0, 0, 0.5], ["Si", "2d", 0, 0.5, 0.75], ["As", "8g", 0.2279, 0.2697, 0.6333]], "relaxed_in": "r²SCAN+rVV10", "starting_structure": "a calculated one, made by putting other elements into a structure from the Materials Project or the Crystallography Open Database and relaxing it with the learned potential PET-OMat"}, "values": {"host_band_gap_eV": 0.91, "stable_charges": [1, 0], "transition_levels": [{"charges": "+1/0", "above_valence_band_eV": 0.91, "below_conduction_band_eV": 0.0, "kind": "shallow donor"}]}, "ground_state": {"method": "r²SCAN+rVV10", "program": "our DFT code", "energy_above_hull_meV_per_atom": 2, "magnetic_order": "none"}, "notes_on_the_results": {"notes": ["VASP then ran HSE06 on two of the defect's structures and on the perfect cell, with the atoms held. Those are the states that were stable in r²SCAN or might become so, and the hybrid hasn't tested any other charge. The valence-band top is the perfect cell's highest level, moved by r²SCAN's step from its k-point to the true top, and the gap of 0.9 eV is HSE06's by our DFT code. These values leave out spin–orbit coupling, which narrows the ground state's gap by 0.07 eV.", "As the Fermi level rises through the gap, the defect's charge goes from +1 to 0. (+1/0) is shallow: no deeper state of its electron was found, and a hydrogen-like model with a calculated band mass of 0.073 free-electron masses binds it by under 0.01 eV. No negative state was found to be stable in the gap.", "Counting from the valence-band top, the study from r²SCAN+rVV10's energies, in the same gap, has (+1/0) shallow, under 0.01 eV from the conduction-band bottom by a hydrogen-like model.", "At a charge of +1, it has 4 As at 2.78 Å, where Cd had 4 As at 2.66 Å.", "At a charge of −3 at least one starting structure didn't settle, or rearranged the whole cell, and is left out. The 4f electrons of Dy are held in the core, so any band edge, level or trapping that they would bring is left out.", "The remaining notes are on the crystal's structure and ground state.", "At its size, the gap in r²SCAN+rVV10 is typically 20 to 40% too narrow, by our tests, and can be under half the real one."]}, "run_times": {"this_property": ["Our DFT code, r²SCAN single point, 2 runs (8 atoms): 10 s (4×4×4 k-mesh) and 17 s (200 k-points) on 4 vCPUs (AMD EPYC).", "Our DFT code, r²SCAN single point with band energies, 3 runs (8 atoms, 5×5×5 k-mesh): from 9 s (bands at 4 k-points) to 34 s (bands at 97 k-points) on 4 vCPUs (AMD EPYC), summing to 54 s.", "Our DFT code, HSE06 single point with band energies (8 atoms, 75 k-points, bands at 3 k-points): 76 s on 16 vCPUs (AMD EPYC).", "Our DFT code, r²SCAN DFPT Γ-point phonons, permittivity and Born charges with their ground state (8 atoms, 200 k-points, further k-points of its own for the field's response): 2.5 min on 16 vCPUs (AMD EPYC).", "pydefect, finite-size charge corrections, 27 runs: 2 to 4 s each on 4 vCPUs, summing to 65 s.", "Its runs, timed or not, include those on the perfect crystal, and the semilocal search for the defect's structures."]}}